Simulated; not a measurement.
{"formula": "Ba2HoInSe5", "space_group": "Cmc2_1", "property": "refractive index and optical absorption", "method": {"name": "r²SCAN+rVV10 by independent particles, moved to HSE06's gap, without excitons, local fields, phonons or spin–orbit coupling", "program": "our DFT code"}, "notes": ["The 4f electrons of Ho are held in the core, so every transition from or to them is missing, and the real crystal can absorb light below these onsets.", "Spin–orbit coupling, which is left out, may lower the onsets.", "The onsets share the error of HSE06's gap. In our tests on six semiconductors with 4f electrons in the core, HSE06's gap was narrower than the measured one, mostly an edge of absorption, by 0.35 eV on average and by up to 0.6.", "The remaining notes are on the crystal's structure and ground state.", "Ho is calculated as trivalent, with its 4f electrons held in the core, so their moment and levels are left out. Its PAW file is pslibrary's, regenerated with an added f projector that was set by agreement with VASP.", "The gap in r²SCAN+rVV10 is typically 20 to 30% too narrow, by our tests."], "caution": "Some of these results are doubtful; see the notes after them.", "structure": {"cell": {"a": 4.256, "b": 18.779, "c": 13.309}, "sites": [["Ba", "4a", 0, 0.1175, 0], ["Ba", "4a", 0, 0.1329, 0.3686], ["Ho", "4a", 0, 0.2109, 0.6643], ["In", "4a", 0, 0.448, 0.2446], ["Se", "4a", 0, 0.0506, 0.6308], ["Se", "4a", 0, 0.2911, 0.0255], ["Se", "4a", 0, 0.3125, 0.3121], ["Se", "4a", 0, 0.356, 0.6815], ["Se", "4a", 0, 0.495, 0.9161]], "relaxed_in": "r²SCAN+rVV10", "starting_structure": "a calculated one from the Open Quantum Materials Database"}, "values": {"refractive_index_at_long_wavelengths": 2.47, "electronic_permittivity": 6.11, "refractive_index_at_589_nm": 2.72, "refractive_index_at_589_nm_by_polarisation": {"along a": 2.75, "along b": 2.67, "along c": 2.73}, "birefringence_at_long_wavelengths": 0.065, "birefringence_at_589_nm": 0.078, "abbe_number": null, "onset_of_direct_absorption_at_1_per_μm_eV": 2.18, "onset_above_band_gap_eV": 0.13, "onset_of_direct_absorption_at_10_per_μm_eV": 3.45, "direct_absorption_at_589_nm_per_μm": 0.41, "efficiency_of_an_ideal_solar_cell_0.5_μm_thick_by_direct_absorption_percent": 17.9}, "ground_state": {"method": "r²SCAN+rVV10", "program": "our DFT code", "energy_above_hull_meV_per_atom": 0, "magnetic_order_without_4f_moments": "none"}, "notes_on_the_results": {"notes": ["Every transition is moved up by 0.45 eV, which makes the least direct gap 2.05 eV, as in HSE06. That is also its band gap.", "The transition across r²SCAN+rVV10's least direct gap, at Γ, is allowed: its Kane energy 2|p|²/m is 1.18 eV, as a mean over polarisations (0.00 along a, 3.5 along b and 0.00 along c). Another strong transition lies only 0.11 eV higher, and isn't counted.", "Some polarisation reaches 1 per μm at 2.09 eV, and at 2.22 eV all of them do, a spread of 0.13 eV. By axis, it is first reached at 2.19 eV along a, 2.09 eV along b and 2.22 eV along c.", "Up to 9 eV, the mean ε₂, smoothed, has a peak of 8.9 at 6.6 eV.", "Light of 589 nm lies above the direct gap, so the index there is the real part of a complex one, which we haven't tested and which can change fast with the wavelength. The mean index rises by 0.1454 from 656 to 486 nm, for an Abbe number of 11.8, which doesn't count, since the crystal absorbs at or near those wavelengths.", "Sunlight (AM1.5G) offers 13.4 mA/cm² above the band gap of 2.05 eV, of which a film 500 nm thick on a mirror, with no reflection at its front, absorbs 11.1. With only the radiative loss of a perfect absorber with that gap, a film's efficiency would be 17.9%."], "on_the_method": {"known_error": "We have no test with 4f electrons held in the core, and in our tests on 54 other crystals with direct gaps over 1.2 eV, it missed the refractive index measured below the gap by 3% on average."}}, "run_times": {"this_property": ["Our DFT code, HSE06 single point with band energies (18 atoms, 20 k-points, bands at 2 k-points): 2.7 min on 32 vCPUs (AMD EPYC).", "Our DFT code, r²SCAN+rVV10 single point with independent-particle optics, 2 runs (18 atoms, 40 k-points): 1.9 min (1 k-point for the optics, 64 empty bands) and 28 min (124 empty bands) on 4 vCPUs (AMD EPYC).", "Together these used 3.4 vCPU-hours."]}}